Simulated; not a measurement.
{"formula": "ScMn2", "space_group": "P6_3/mmc", "property": "magnetic order and moments", "units": {"net spin moment": "μB per formula unit", "spin moment of Mn": "μB"}, "notes": ["An atom's calculated moment is the spin within a sphere whose radius is about 0.4 of its shortest bond. That isn't what is measured: in an ionic crystal it leaves out part of the ion's spin, a tenth in one test. So no difference from a measured moment is worked out.", "A ground state's magnetic order is among collinear orders.", "A ground state's net spin moment is of the spins alone.", "A ground state's spin moment of Mn is of the spin within an atomic sphere.", "A hybrid's magnetic order is among a few collinear orders from r²SCAN's search.", "The starting structure is a calculated one from the Materials Project, with 12 atoms in the primitive cell.", "Each ground state has the lowest of a few collinear magnetic orders, which needn't be the real crystal's.", "A method without structure_from relaxed the crystal itself. Its time sums all of its runs on this crystal, with any search of magnetic orders. A method with structure_from starts from that ground state, whose runs its time leaves out, and so does one with relaxed_again_from, which then relaxes the crystal by its own method. Runs on elements and free atoms, which many crystals share, are mostly left out too. Machines differ, so like runs' times can differ severalfold. K-points are counted before symmetry."], "calculated": {"the local density approximation": [{"method": "LDA", "program": "our DFT code", "values": {"magnetic order": "none", "net spin moment": 0.0, "spin moment of Mn": 0.0}, "vCPU_hours": 2.9, "longest_run": "Our DFT code, LDA single point (24 atoms, 120 k-points, spin-polarised, light settings): 3.0 min on 16 vCPUs (AMD EPYC)"}], "GGAs": [{"method": "AM05", "program": "VASP 6.6.1", "values": {"magnetic order": "none", "net spin moment": 0.0, "spin moment of Mn": 0.0}}, {"method": "BLYP", "program": "our DFT code", "qualified_as": {"net spin moment": "in its own antiferromagnetic order"}, "caution": "Some of these results are doubtful; see the notes after them.", "values": {"magnetic order": "antiferromagnetic", "net spin moment": 0.0, "spin moment of Mn": 1.75}, "vCPU_hours": 12, "longest_run": "Our DFT code, BLYP single point (24 atoms, 120 k-points, spin-polarised, light settings): 3.7 min on 16 vCPUs (AMD EPYC)", "notes_on_the_results": {"notes": ["By our own fit to the orders' energies, the couplings compete. So a non-collinear order, which this search leaves out, may be lower."]}}, {"method": "PBE", "program": "VASP 6.6.1", "qualified_as": {"net spin moment": "in its own antiferromagnetic order"}, "caution": "Some of these results are doubtful; see the notes after them.", "values": {"magnetic order": "antiferromagnetic", "net spin moment": 0.0, "spin moment of Mn": 1.63}, "notes_on_the_results": {"notes": ["By our own fit to the orders' energies, the couplings compete. So a non-collinear order, which this search leaves out, may be lower."]}}, {"method": "PBE", "program": "our DFT code", "qualified_as": {"net spin moment": "in its own antiferromagnetic order"}, "caution": "Some of these results are doubtful; see the notes after them.", "values": {"magnetic order": "antiferromagnetic", "net spin moment": 0.0, "spin moment of Mn": 1.64}, "vCPU_hours": 7.7, "longest_run": "Our DFT code, PBE single point (24 atoms, 120 k-points, spin-polarised, light settings): 7.6 min on 16 vCPUs (Intel Xeon)", "notes_on_the_results": {"notes": ["By our own fit to the orders' energies, the couplings compete. So a non-collinear order, which this search leaves out, may be lower."]}}, {"method": "PBEsol", "program": "our DFT code", "qualified_as": {"magnetic order": "undecided", "net spin moment": "in its own antiferromagnetic order"}, "values": {"magnetic order": "antiferromagnetic", "net spin moment": 0.0, "spin moment of Mn": 0.87}, "vCPU_hours": 3.8, "longest_run": "Our DFT code, PBEsol single point (24 atoms, 120 k-points, spin-polarised, light settings): 2.0 min on 16 vCPUs (AMD EPYC)"}, {"method": "PBEsol", "program": "VASP 6.6.1", "qualified_as": {"magnetic order": "undecided", "net spin moment": "in its own antiferromagnetic order"}, "caution": "Some of these results are doubtful; see the notes after them.", "values": {"magnetic order": "antiferromagnetic", "net spin moment": 0.0, "spin moment of Mn": 0.55}, "notes_on_the_results": {"notes": ["The order that is lowest in the list has no final run to set against this one, so the pattern of the opposed spins is in doubt."]}}, {"method": "revPBE", "program": "our DFT code", "qualified_as": {"magnetic order": "its energy against the other sort of order wasn't established"}, "values": {"magnetic order": "ferrimagnetic", "net spin moment": 0.25, "spin moment of Mn": 1.93}, "vCPU_hours": 19, "longest_run": "Our DFT code, revPBE single point (12 atoms, 245 k-points, spin-polarised, light settings): 5.0 min on 16 vCPUs (AMD EPYC)"}, {"method": "RPBE", "program": "our DFT code", "qualified_as": {"magnetic order": "its energy against the other sort of order wasn't established"}, "values": {"magnetic order": "ferrimagnetic", "net spin moment": 0.22, "spin moment of Mn": 2.13}, "vCPU_hours": 20, "longest_run": "Our DFT code, RPBE single point (12 atoms, 245 k-points, spin-polarised, light settings): 9.9 min on 4 vCPUs (Intel Xeon)"}], "GGAs with dispersion forces": [{"method": "BEEF-vdW", "program": "VASP 6.6.1", "qualified_as": {"magnetic order": "its energy against the other sort of order wasn't established"}, "caution": "Some of these results are doubtful; see the notes after them.", "values": {"magnetic order": "ferrimagnetic", "net spin moment": 0.22, "spin moment of Mn": 2.05}, "notes_on_the_results": {"notes": ["By our own fit to the orders' energies, the Mn–Mn pairs at 2.48 Å favour opposed spins, yet this order has 1/3 of them parallel. So a non-collinear order, which this search leaves out, may be lower."]}}, {"method": "optB86b-vdW", "program": "VASP 6.6.1", "qualified_as": {"net spin moment": "in its own antiferromagnetic order"}, "values": {"magnetic order": "antiferromagnetic", "net spin moment": 0.0, "spin moment of Mn": 1.2}}, {"method": "optB88-vdW", "program": "VASP 6.6.1", "qualified_as": {"net spin moment": "in its own antiferromagnetic order"}, "values": {"magnetic order": "antiferromagnetic", "net spin moment": 0.0, "spin moment of Mn": 1.48}}, {"method": "PBE+D3", "program": "our DFT code", "qualified_as": {"net spin moment": "in its own antiferromagnetic order"}, "values": {"magnetic order": "antiferromagnetic", "net spin moment": 0.0, "spin moment of Mn": 1.34}, "vCPU_hours": 5.1, "longest_run": "Our DFT code, PBE+D3 single point (24 atoms, 120 k-points, spin-polarised, light settings): 2.7 min on 16 vCPUs (AMD EPYC)"}, {"method": "rev-vdW-DF2", "program": "VASP 6.6.1", "qualified_as": {"net spin moment": "in its own antiferromagnetic order"}, "values": {"magnetic order": "antiferromagnetic", "net spin moment": 0.0, "spin moment of Mn": 1.3}}, {"method": "revPBE+D3", "program": "our DFT code", "qualified_as": {"net spin moment": "in its own antiferromagnetic order"}, "values": {"magnetic order": "antiferromagnetic", "net spin moment": 0.0, "spin moment of Mn": 1.41}, "vCPU_hours": 4.6, "longest_run": "Our DFT code, revPBE+D3 single point (24 atoms, 120 k-points, spin-polarised, light settings): 2.0 min on 16 vCPUs (AMD EPYC)"}, {"method": "rVV10", "program": "VASP 6.6.1", "qualified_as": {"net spin moment": "in its own antiferromagnetic order"}, "values": {"magnetic order": "antiferromagnetic", "net spin moment": 0.0, "spin moment of Mn": 1.3}}, {"method": "vdW-DF-cx", "program": "VASP 6.6.1", "qualified_as": {"net spin moment": "in its own antiferromagnetic order"}, "values": {"magnetic order": "antiferromagnetic", "net spin moment": 0.0, "spin moment of Mn": 1.03}}, {"method": "vdW-DF2", "program": "VASP 6.6.1", "qualified_as": {"net spin moment": "in its own antiferromagnetic order"}, "values": {"magnetic order": "antiferromagnetic", "net spin moment": 0.0, "spin moment of Mn": 1.74}}, {"method": "vdW-DF3-opt2", "program": "VASP 6.6.1", "qualified_as": {"net spin moment": "in its own antiferromagnetic order"}, "values": {"magnetic order": "antiferromagnetic", "net spin moment": 0.0, "spin moment of Mn": 1.03}}], "meta-GGAs": [{"method": "LAK", "program": "VASP 6.6.1", "qualified_as": {"magnetic order": "its energy against the other sort of order wasn't established", "net spin moment": "in its own antiferromagnetic order"}, "values": {"magnetic order": "antiferromagnetic", "net spin moment": 0.0, "spin moment of Mn": 3.92}}, {"method": "MS2", "program": "VASP 6.6.1", "qualified_as": {"magnetic order": "its energy against the other sort of order wasn't established"}, "notes": ["In our tests on magnetic metals, MS2's runs in VASP on one structure settled in states up to 0.17 eV per atom apart."], "values": {"magnetic order": "ferrimagnetic", "net spin moment": 0.19, "spin moment of Mn": 2.64}}, {"method": "revTPSS", "program": "VASP 6.6.1", "qualified_as": {"net spin moment": "in its own antiferromagnetic order"}, "values": {"magnetic order": "antiferromagnetic", "net spin moment": 0.0, "spin moment of Mn": 1.73}}, {"method": "r²SCAN", "program": "our DFT code", "qualified_as": {"magnetic order": "its energy against the other sort of order wasn't established"}, "notes": ["In our tests r²SCAN made most magnetic metals' net moments too large, a few by over half. A weak moment can be several times too large, and even a large one may not be real."], "values": {"magnetic order": "ferrimagnetic", "net spin moment": 0.06, "spin moment of Mn": 3.38}, "vCPU_hours": 7.4, "longest_run": "Our DFT code, r²SCAN single point (12 atoms, 75 k-points, spin-polarised): 3.2 min on 4 vCPUs (AMD EPYC)"}, {"method": "r²SCAN", "program": "VASP 6.6.1", "qualified_as": {"magnetic order": "its energy against the other sort of order wasn't established", "net spin moment": "in its own antiferromagnetic order"}, "notes": ["In our tests r²SCAN made most magnetic metals' net moments too large, a few by over half. A weak moment can be several times too large, and even a large one may not be real."], "values": {"magnetic order": "antiferromagnetic", "net spin moment": 0.0, "spin moment of Mn": 3.57}}, {"method": "r²SCAN+D3", "program": "our DFT code", "qualified_as": {"magnetic order": "its energy against the other sort of order wasn't established"}, "notes": ["In our tests, without D3, r²SCAN made most magnetic metals' net moments too large, a few by over half. A weak moment can be several times too large, and even a large one may not be real."], "values": {"magnetic order": "ferrimagnetic", "net spin moment": 0.07, "spin moment of Mn": 3.29}, "vCPU_hours": 6.5, "longest_run": "Our DFT code, r²SCAN+D3 single point (12 atoms, 75 k-points, spin-polarised): 2.3 min on 4 vCPUs (AMD EPYC)"}, {"method": "r²SCAN+D4", "program": "our DFT code", "qualified_as": {"magnetic order": "its energy against the other sort of order wasn't established"}, "notes": ["In our tests, without D4, r²SCAN made most magnetic metals' net moments too large, a few by over half. A weak moment can be several times too large, and even a large one may not be real."], "values": {"magnetic order": "ferrimagnetic", "net spin moment": 0.07, "spin moment of Mn": 3.33}, "vCPU_hours": 6.5, "longest_run": "Our DFT code, r²SCAN+D4 single point (12 atoms, 75 k-points, spin-polarised): 2.1 min on 4 vCPUs (AMD EPYC)"}, {"method": "r²SCAN+rVV10", "program": "our DFT code", "qualified_as": {"magnetic order": "its energy against the other sort of order wasn't established"}, "notes": ["In our tests, without rVV10, r²SCAN made most magnetic metals' net moments too large, a few by over half. A weak moment can be several times too large, and even a large one may not be real."], "values": {"magnetic order": "ferrimagnetic", "net spin moment": 0.07, "spin moment of Mn": 3.31}, "vCPU_hours": 7.7, "longest_run": "Our DFT code, r²SCAN+rVV10 single point (12 atoms, 75 k-points, spin-polarised): 2.5 min on 4 vCPUs (AMD EPYC)"}, {"method": "SCAN", "program": "VASP 6.6.1", "qualified_as": {"magnetic order": "its energy against the other sort of order wasn't established"}, "values": {"magnetic order": "ferrimagnetic", "net spin moment": 0.11, "spin moment of Mn": 3.21}}], "hybrid functionals": [{"method": "B3LYP", "program": "our DFT code", "qualified_as": {"magnetic order": "its energy against the other sort of order wasn't established"}, "values": {"magnetic order": "ferrimagnetic", "net spin moment": 0.03, "spin moment of Mn": 3.91}, "vCPU_hours": 16, "longest_run": "Our DFT code, B3LYP relaxation (12 atoms, 75 k-points, spin-polarised, 5 steps): 18 min on 16 vCPUs (AMD EPYC)"}, {"method": "HSE06", "program": "our DFT code", "qualified_as": {"magnetic order": "its energy against the other sort of order wasn't established"}, "values": {"magnetic order": "ferrimagnetic", "net spin moment": 0.03, "spin moment of Mn": 4.2}, "vCPU_hours": 12, "longest_run": "Our DFT code, HSE06 relaxation (12 atoms, 75 k-points, spin-polarised, 5 steps): 8.6 min on 16 vCPUs (AMD EPYC)"}, {"method": "HSE06+D3", "program": "our DFT code", "qualified_as": {"magnetic order": "its energy against the other sort of order wasn't established"}, "values": {"magnetic order": "ferrimagnetic", "net spin moment": 0.02, "spin moment of Mn": 4.06}, "vCPU_hours": 11, "longest_run": "Our DFT code, HSE06+D3 relaxation (12 atoms, 75 k-points, spin-polarised, 5 steps): 7.8 min on 16 vCPUs (AMD EPYC)"}, {"method": "HSEsol", "program": "our DFT code", "qualified_as": {"magnetic order": "its energy against the other sort of order wasn't established"}, "values": {"magnetic order": "ferrimagnetic", "net spin moment": 0.01, "spin moment of Mn": 4.06}, "vCPU_hours": 15, "longest_run": "Our DFT code, HSEsol relaxation (12 atoms, 75 k-points, spin-polarised, 5 steps): 24 min on 16 vCPUs (Intel Xeon)"}, {"method": "PBE0", "program": "our DFT code", "qualified_as": {"magnetic order": "its energy against the other sort of order wasn't established"}, "values": {"magnetic order": "ferrimagnetic", "net spin moment": 0.01, "spin moment of Mn": 4.17}, "vCPU_hours": 13, "longest_run": "Our DFT code, PBE0 relaxation (12 atoms, 75 k-points, spin-polarised, 5 steps): 12 min on 16 vCPUs (AMD EPYC)"}, {"method": "r²SCAN0", "program": "our DFT code", "qualified_as": {"magnetic order": "its energy against the other sort of order wasn't established"}, "values": {"magnetic order": "ferrimagnetic", "net spin moment": 0.02, "spin moment of Mn": 4.44}, "vCPU_hours": 18, "longest_run": "Our DFT code, r²SCAN0 relaxation (12 atoms, 75 k-points, spin-polarised, 7 steps): 20 min on 16 vCPUs (AMD EPYC)"}, {"method": "r²SCANh", "program": "our DFT code", "qualified_as": {"magnetic order": "its energy against the other sort of order wasn't established"}, "values": {"magnetic order": "ferrimagnetic", "net spin moment": 0.04, "spin moment of Mn": 4.0}, "vCPU_hours": 12, "longest_run": "Our DFT code, r²SCANh relaxation (12 atoms, 75 k-points, spin-polarised, 6 steps): 11 min on 16 vCPUs (AMD EPYC)"}]}, "without_a_value": [{"methods": ["r²SCAN in ABINIT"], "why": "It gave no result. The electrons did not reach self-consistency."}, {"methods": ["PBE+U in our DFT code"], "why": "Our set-up doesn't run it: PBE+U's Hubbard U and elements' energies were fitted to oxides, and don't hold in an alloy."}, {"methods": ["r²SCAN-L in VASP"], "why": "Our set-up doesn't run it."}, {"methods": ["OFR2 in VASP"], "why": "Our set-up doesn't run it."}], "notes_on_the_results": {"notes_on_several_methods": [{"methods": ["revPBE", "RPBE", "BEEF-vdW", "MS2", "r²SCAN", "r²SCAN+D3", "r²SCAN+D4", "r²SCAN+rVV10", "SCAN", "B3LYP", "HSE06", "HSE06+D3", "HSEsol", "PBE0", "r²SCAN0", "r²SCANh"], "note": "Its relaxed structure has space group Cmcm."}]}}